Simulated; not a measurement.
{"material": "amorphous SiO₂/largely crystalline HfO₂ with an oxide layer of Nd", "family": "dipole layers between amorphous silica and largely crystalline hafnia", "design": {"dopant": "Nd", "codopant": null, "share": 50}, "added_cations_1e14_per_cm2": {"Nd": 7.26}, "method": "Learned potentials made this structure. NEP89 quenched the two films, and PET-MAD relaxed them, and then, with every mass set to 25 u, melted the middle of the stack at 5000 K, held it at 3200 K for 4.5 ps, cooled it to 1400 K in 9 ps and then to 100 K, and relaxed it. r²SCAN in our DFT code at 500 eV (PAW, Γ point, dipole correction) then relaxed it for up to 12 steps, towards 0.12 eV/Å. Atoms tagged 0 stayed where the potentials put them, and those tagged 2 moved as one body. The undoped stacks' and crystalline oxides' values were calculated beforehand in our DFT code, with the same PAW files. A threshold shift is the vacuum step of a blank, which is the same stack with a layer of HfO₂, less this stack's. The learned potential is poor for open 4f shells, so it melted La in place of Nd, and only the DFT relaxation tells the two apart. There Nd is trivalent, with its 4f electrons held in the core, so their levels are left out of the gap.", "check_against_measurements": "This method missed its check: for six elements, differences between mean shifts were 0.32 V off, where 0.25 was allowed and predicting no change gives 0.44. That supports a large change's direction, and not its size. The other quantities are unchecked. No measured shift was compared for Nd.", "limits": "There is no silicon channel, gate metal or fixed charge, and the layer was put at the interface by hand. The potentials have no explicit long-range electrostatics. PET-MAD's energies favour large dipoles more than r²SCAN's do, so it probably exaggerates differences between layers. The slab's free faces can set its gap. The melt's height is fixed by an assumed volume for each oxide, which the added thickness mostly repeats.", "note": "This is one small glass. Its step scatters from glass to glass by 0.6 to 1.2 V, depending on the layer, so only the mean of many is a prediction. A state's shares are as our DFT code divides it among the atoms, and another division would give other shares.", "caution": "Some of these results are doubtful; see the notes after them.", "zero_of_the_shifts": "The blank only adds HfO₂ to HfO₂, which should shift nothing, yet its vacuum step lies 0.26 ± 0.05 V from that of the stack with no layer, for an unknown cause. So the zero of these shifts is unsure by about that much, and those from the blank were mostly more negative than the measured ones.", "threshold_shift_of_all_cells_V": {"mean": -0.508, "standard_error": 0.069, "cells": 127, "mean_from_the_stack_with_no_layer": -0.242}, "r2SCAN": {"vacuum_step_hafnia_less_silica_eV": -2.034, "slab_gap_eV": 3.398, "highest_filled_state_shares": {"Si": 0.05, "O": 0.95, "Hf": 0.0, "Nd": 0.01}, "lowest_empty_state_shares": {"Si": 0.0, "O": 0.4, "Hf": 0.6, "Nd": 0.0}, "threshold_shift_V": 0.642, "largest_force_left_eV_per_angstrom": 0.063, "dopants": {"Nd": {"effective_coordination_number": 5.21, "oxygen_bond_angstrom": 2.378, "share_of_its_oxygens_on_Si": 0.47, "share_of_its_oxygens_on_Hf": 0.62}}, "Si_O_Si_bridges": 41, "oxygens_on_one_Si": 14, "O_O_bonds": 0}, "structure_from_the_learned_potentials": {"cell_angstrom": [10.5, 10.5, 29.0], "elements": "Si O O O O O O O O O Si Si O Si O O O O O Si O O Si Si Si O O Si O O O O O Si Si Si Si O O O Si O Si O O Si O Si O O O O O O O Si Si O O Si O Si Si O O Si O O O O O Si Hf Hf O Hf Hf O O O Hf O Hf O O O O O O O O O O O Hf Hf O O O O O O O O O O O Hf O O O Hf O Hf Hf O Hf O O Hf O Hf Hf O O Hf O O Hf O O Hf Hf O Hf O O O Hf O Hf O O Hf Nd O O O O O O Nd Nd O O O O Nd O O Nd Nd Nd Nd", "tags": "01001000000011111010000110011010001111010101011010101011001001100001111011121212221222222221112211222112122112121211121212221112211121211112122111111111111111111111", "positions_angstrom": [[1.001, 0.464, 6.042], [0.843, 9.166, 9.826], [0.733, 9.462, 5.416], [10.414, 1.648, 5.701], [0.885, 10.41, 12.07], [9.079, 9.995, 8.38], [3.467, 5.588, 7.255], [7.79, 6.24, 5.054], [2.524, 7.428, 5.429], [0.857, 7.606, 7.367], [3.625, 1.691, 6.506], [9.263, 5.832, 5.637], [9.634, 1.63, 12.448], [4.514, 9.407, 11.519], [3.77, 3.821, 11.956], [9.373, 4.664, 11.466], [2.988, 8.863, 11.619], [1.061, 4.887, 7.604], [6.387, 8.946, 17.16], [0.24, 6.236, 7.997], [2.949, 3.075, 6.993], [9.174, 3.035, 7.734], [0.988, 7.881, 5.765], [8.92, 5.667, 10.336], [2.437, 3.921, 11.088], [4.939, 6.402, 5.106], [7.831, 2.153, 5.676], [0.384, 1.415, 11.452], [10.208, 6.347, 9.549], [4.55, 7.909, 7.186], [4.863, 1.977, 9.898], [6.599, 3.22, 7.734], [0.977, 0.293, 7.648], [2.572, 4.368, 7.867], [10.468, 1.406, 15.617], [0.087, 10.346, 8.92], [1.329, 6.236, 12.733], [7.494, 9.074, 10.258], [10.41, 6.859, 5.044], [4.87, 10.489, 12.689], [3.802, 6.824, 6.221], [7.699, 2.543, 10.035], [9.294, 2.764, 6.11], [7.926, 4.942, 9.26], [5.089, 1.95, 5.838], [6.685, 7.729, 10.705], [2.756, 4.082, 9.46], [7.906, 3.385, 8.711], [1.457, 2.62, 11.42], [3.947, 0.714, 7.739], [5.26, 1.195, 15.153], [9.305, 6.053, 7.261], [10.469, 1.1, 9.928], [6.349, 5.993, 7.216], [1.64, 5.301, 11.451], [5.293, 10.308, 14.275], [7.565, 9.588, 8.71], [6.233, 4.165, 5.279], [0.769, 7.732, 12.184], [6.339, 5.727, 5.609], [6.504, 0.295, 8.484], [4.991, 0.678, 9.013], [1.399, 9.011, 11.36], [2.498, 0.951, 5.594], [7.126, 8.416, 7.691], [6.422, 2.822, 6.147], [9.533, 4.225, 5.385], [1.935, 8.002, 15.678], [5.781, 7.089, 9.511], [4.162, 9.389, 14.995], [4.642, 9.9, 10.0], [5.906, 7.376, 7.921], [1.781, 3.215, 19.83], [8.904, 2.885, 19.832], [10.47, 4.323, 20.328], [8.816, 7.052, 23.527], [10.231, 5.641, 18.672], [1.812, 8.306, 21.942], [1.672, 4.594, 18.297], [1.816, 0.332, 22.137], [3.565, 9.719, 22.426], [5.315, 8.307, 21.944], [3.68, 7.375, 14.987], [0.068, 5.902, 23.95], [3.565, 3.096, 23.897], [8.815, 5.58, 22.141], [0.065, 8.342, 23.899], [5.313, 3.056, 21.941], [7.061, 3.094, 23.897], [7.064, 8.345, 23.902], [3.566, 0.656, 23.951], [0.028, 9.635, 20.324], [3.567, 4.257, 20.263], [0.332, 5.516, 13.784], [3.565, 4.467, 22.426], [0.065, 9.717, 22.429], [5.447, 1.022, 18.579], [8.99, 4.054, 18.2], [0.066, 3.094, 23.895], [7.064, 0.655, 23.956], [1.816, 3.057, 21.941], [3.132, 7.196, 19.09], [6.881, 3.321, 16.488], [3.566, 5.905, 23.953], [3.062, 1.942, 19.066], [8.814, 8.307, 21.944], [5.317, 0.331, 22.137], [10.39, 0.351, 18.66], [8.354, 6.46, 19.117], [5.314, 5.581, 22.138], [2.751, 6.403, 13.549], [7.065, 9.717, 22.431], [5.027, 3.827, 18.109], [1.817, 7.052, 23.524], [5.025, 2.618, 19.661], [6.968, 3.607, 19.95], [7.114, 7.799, 15.743], [8.814, 0.33, 22.142], [0.272, 7.169, 19.823], [5.316, 1.802, 23.524], [3.458, 9.61, 20.313], [8.815, 1.803, 23.526], [5.314, 7.052, 23.527], [7.063, 5.906, 23.951], [1.437, 9.537, 18.017], [7.021, 4.834, 17.918], [0.262, 1.846, 19.946], [0.066, 0.655, 23.951], [1.816, 1.804, 23.524], [0.566, 1.558, 17.139], [9.327, 9.176, 17.985], [1.867, 8.519, 19.798], [7.064, 4.468, 22.426], [8.558, 1.249, 18.747], [0.066, 4.468, 22.425], [9.075, 8.352, 15.196], [7.559, 6.035, 16.469], [7.259, 9.328, 20.272], [8.889, 8.252, 19.803], [1.818, 5.582, 22.134], [0.237, 8.458, 16.416], [3.561, 8.346, 23.896], [8.814, 3.056, 21.942], [3.775, 5.459, 18.352], [5.273, 3.71, 14.94], [5.635, 6.97, 14.742], [5.599, 6.262, 18.567], [6.82, 9.7, 14.401], [0.34, 2.774, 14.857], [0.496, 10.4, 15.185], [3.596, 5.798, 16.355], [7.074, 0.87, 16.895], [5.337, 8.574, 19.293], [8.864, 1.189, 15.333], [6.7, 3.543, 13.2], [0.117, 6.496, 16.935], [3.117, 2.911, 15.869], [5.881, 3.61, 10.98], [7.862, 6.709, 11.13], [5.582, 8.175, 11.808], [1.494, 4.651, 15.699], [9.019, 3.717, 13.409], [9.117, 10.032, 13.589], [3.2, 0.984, 16.824]]}, "structure_after_r2SCAN": {"cell_angstrom": [10.5, 10.5, 29.0], "elements": "Si O O O O O O O O O Si Si O Si O O O O O Si O O Si Si Si O O Si O O O O O Si Si Si Si O O O Si O Si O O Si O Si O O O O O O O Si Si O O Si O Si Si O O Si O O O O O Si Hf Hf O Hf Hf O O O Hf O Hf O O O O O O O O O O O Hf Hf O O O O O O O O O O O Hf O O O Hf O Hf Hf O Hf O O Hf O Hf Hf O O Hf O O Hf O O Hf Hf O Hf O O O Hf O Hf O O Hf Nd O O O O O O Nd Nd O O O O Nd O O Nd Nd Nd Nd", "tags": "01001000000011111010000110011010001111010101011010101011001001100001111011121212221222222221112211222112122112121211121212221112211121211112122111111111111111111111", "positions_angstrom": [[1.001, 0.464, 6.042], [0.866, 9.24, 9.807], [0.733, 9.462, 5.416], [10.414, 1.648, 5.701], [0.797, 10.504, 12.027], [9.079, 9.995, 8.38], [3.467, 5.588, 7.255], [7.79, 6.24, 5.054], [2.524, 7.428, 5.429], [0.857, 7.606, 7.367], [3.625, 1.691, 6.506], [9.263, 5.832, 5.637], [9.662, 1.852, 12.369], [4.502, 9.492, 11.457], [3.815, 3.936, 11.954], [9.388, 4.672, 11.403], [2.966, 9.007, 11.699], [1.061, 4.887, 7.604], [6.438, 9.18, 16.941], [0.24, 6.236, 7.997], [2.949, 3.075, 6.993], [9.174, 3.035, 7.734], [0.988, 7.881, 5.765], [8.89, 5.684, 10.314], [2.493, 3.979, 11.062], [4.939, 6.402, 5.106], [7.831, 2.153, 5.676], [0.395, 1.539, 11.384], [10.171, 6.382, 9.534], [4.55, 7.909, 7.186], [4.857, 1.96, 9.916], [6.599, 3.22, 7.734], [0.977, 0.293, 7.648], [2.572, 4.368, 7.867], [10.531, 1.668, 15.377], [0.076, 10.391, 8.911], [1.256, 6.298, 12.601], [7.484, 9.083, 10.261], [10.41, 6.859, 5.044], [4.907, 10.659, 12.527], [3.802, 6.824, 6.221], [7.701, 2.531, 10.023], [9.294, 2.764, 6.11], [7.875, 4.946, 9.262], [5.089, 1.95, 5.838], [6.656, 7.748, 10.706], [2.828, 4.11, 9.445], [7.906, 3.385, 8.711], [1.555, 2.649, 11.36], [3.947, 0.714, 7.739], [5.242, 1.445, 14.977], [9.305, 6.053, 7.261], [10.46, 1.18, 9.876], [6.349, 5.993, 7.216], [1.632, 5.338, 11.362], [5.288, 10.549, 14.117], [7.565, 9.588, 8.71], [6.233, 4.165, 5.279], [0.757, 7.8, 12.084], [6.339, 5.727, 5.609], [6.504, 0.295, 8.484], [4.991, 0.686, 9.0], [1.381, 9.114, 11.346], [2.498, 0.951, 5.594], [7.126, 8.416, 7.691], [6.422, 2.822, 6.147], [9.533, 4.225, 5.385], [1.989, 8.268, 15.404], [5.765, 7.098, 9.512], [4.17, 9.643, 14.862], [4.593, 9.872, 9.915], [5.906, 7.376, 7.921], [1.8, 3.448, 19.478], [8.936, 3.126, 19.479], [10.507, 4.56, 19.983], [8.845, 7.264, 23.177], [10.289, 5.89, 18.327], [1.841, 8.518, 21.593], [1.714, 4.84, 17.951], [1.844, 0.544, 21.788], [3.594, 9.931, 22.077], [5.343, 8.519, 21.595], [3.692, 7.589, 14.7], [0.097, 6.114, 23.601], [3.594, 3.308, 23.548], [8.844, 5.792, 21.791], [0.094, 8.554, 23.55], [5.342, 3.268, 21.592], [7.09, 3.306, 23.547], [7.093, 8.557, 23.552], [3.595, 0.868, 23.601], [0.051, 9.876, 19.984], [3.586, 4.494, 19.922], [0.212, 5.66, 13.65], [3.594, 4.679, 22.076], [0.094, 9.929, 22.079], [5.427, 1.281, 18.205], [9.036, 4.306, 17.871], [0.094, 3.306, 23.546], [7.093, 0.867, 23.606], [1.844, 3.269, 21.592], [3.171, 7.474, 18.716], [6.936, 3.519, 16.247], [3.594, 6.117, 23.604], [3.091, 2.186, 18.734], [8.843, 8.519, 21.595], [5.346, 0.543, 21.787], [10.414, 0.591, 18.33], [8.403, 6.7, 18.763], [5.343, 5.793, 21.788], [2.657, 6.405, 13.479], [7.093, 9.929, 22.081], [5.065, 4.094, 17.779], [1.845, 7.264, 23.175], [5.048, 2.865, 19.306], [7.003, 3.856, 19.641], [7.143, 8.061, 15.486], [8.843, 0.542, 21.792], [0.312, 7.415, 19.478], [5.344, 2.014, 23.175], [3.501, 9.847, 19.969], [8.844, 2.015, 23.176], [5.343, 7.264, 23.177], [7.092, 6.118, 23.601], [1.476, 9.794, 17.692], [7.069, 5.079, 17.616], [0.284, 2.081, 19.617], [0.094, 0.867, 23.602], [1.845, 2.016, 23.175], [0.696, 1.797, 16.872], [9.364, 9.412, 17.642], [1.904, 8.772, 19.445], [7.092, 4.68, 22.076], [8.583, 1.498, 18.387], [0.095, 4.68, 22.076], [9.089, 8.563, 14.904], [7.535, 6.249, 16.132], [7.28, 9.537, 19.938], [8.915, 8.485, 19.45], [1.846, 5.794, 21.785], [0.26, 8.686, 16.09], [3.59, 8.558, 23.547], [8.843, 3.268, 21.593], [3.823, 5.719, 18.058], [5.24, 3.893, 14.769], [5.651, 7.299, 14.471], [5.637, 6.513, 18.328], [6.842, 10.016, 14.27], [0.399, 3.044, 14.645], [0.477, 10.643, 14.931], [3.684, 6.032, 16.058], [7.088, 1.094, 16.604], [5.359, 8.781, 18.997], [8.91, 1.494, 15.148], [6.707, 3.674, 13.063], [0.168, 6.717, 16.589], [3.152, 3.168, 15.601], [5.897, 3.63, 10.922], [7.825, 6.714, 11.128], [5.539, 8.243, 11.782], [1.592, 4.903, 15.42], [9.001, 3.877, 13.387], [9.072, 10.342, 13.431], [3.251, 1.216, 16.563]]}, "notes_on_the_results": {"known_limit": "Where our DFT code holds a lanthanide's 4f shell in the core, it uses pslibrary's PAW files with an added f projector. That projector was set by agreement with VASP, so a repeat in VASP isn't wholly independent. "}, "run_times": ["melt and quench of 2 cells with the learned potential PET-MAD, 64 runs (164 atoms): 2,869 to 5,592 s each on 4 vCPUs (AMD EPYC, Intel Xeon).", "r²SCAN relaxation in our DFT code, 127 runs (164 atoms): 146 to 1,504 s each on 16 vCPUs (AMD EPYC, Intel Xeon).", "HSE06 single point in our DFT code, 4 runs (164 atoms): 504 to 680 s each on 16 vCPUs (AMD EPYC, Intel Xeon)."]}